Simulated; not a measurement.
{"material": "amorphous SiO₂/largely crystalline HfO₂ with an oxide layer of 75% Pr and 25% Zr", "family": "dipole layers between amorphous silica and largely crystalline hafnia", "design": {"dopant": "Zr", "codopant": "Pr", "share": 75}, "added_cations_1e14_per_cm2": {"Pr": 5.44, "Zr": 1.81}, "method": "Learned potentials made this structure. NEP89 quenched the two films, and PET-MAD relaxed them, and then, with every mass set to 25 u, melted the middle of the stack at 5000 K, held it at 3200 K for 4.5 ps, cooled it to 1400 K in 9 ps and then to 100 K, and relaxed it. r²SCAN in our DFT code at 500 eV (PAW, Γ point, dipole correction) then relaxed it for up to 12 steps, towards 0.12 eV/Å. Atoms tagged 0 stayed where the potentials put them, and those tagged 2 moved as one body. The undoped stacks' and crystalline oxides' values were calculated beforehand in our DFT code, with the same PAW files. A threshold shift is the vacuum step of a blank, which is the same stack with a layer of HfO₂, less this stack's. The learned potential is poor for open 4f shells, so it melted La in place of Pr, and only the DFT relaxation tells the two apart. There Pr is trivalent, with its 4f electrons held in the core, so their levels are left out of the gap.", "check_against_measurements": "This method missed its check: for six elements, differences between mean shifts were 0.32 V off, where 0.25 was allowed and predicting no change gives 0.44. That supports a large change's direction, and not its size. The other quantities are unchecked. No measured shift was compared for Pr. No measured shift was compared for Zr.", "limits": "There is no silicon channel, gate metal or fixed charge, and the layer was put at the interface by hand. The potentials have no explicit long-range electrostatics. PET-MAD's energies favour large dipoles more than r²SCAN's do, so it probably exaggerates differences between layers. The slab's free faces can set its gap. The melt's height is fixed by an assumed volume for each oxide, which the added thickness mostly repeats.", "note": "This is one small glass. Its step scatters from glass to glass by 0.6 to 1.2 V, depending on the layer, so only the mean of many is a prediction. A state's shares are as our DFT code divides it among the atoms, and another division would give other shares.", "caution": "Some of these results are doubtful; see the notes after them.", "zero_of_the_shifts": "The blank only adds HfO₂ to HfO₂, which should shift nothing, yet its vacuum step lies 0.26 ± 0.05 V from that of the stack with no layer, for an unknown cause. So the zero of these shifts is unsure by about that much, and those from the blank were mostly more negative than the measured ones.", "threshold_shift_of_all_cells_V": {"mean": -0.411, "standard_error": 0.062, "cells": 128, "mean_from_the_stack_with_no_layer": -0.146}, "r2SCAN": {"vacuum_step_hafnia_less_silica_eV": -0.547, "slab_gap_eV": 3.726, "highest_filled_state_shares": {"O": 0.96, "Si": 0.0, "Hf": 0.04, "Pr": 0.0, "Zr": 0.0}, "lowest_empty_state_shares": {"O": 0.58, "Si": 0.19, "Hf": 0.03, "Pr": 0.15, "Zr": 0.05}, "threshold_shift_V": -0.337, "largest_force_left_eV_per_angstrom": 0.077, "dopants": {"Pr": {"effective_coordination_number": 5.39, "oxygen_bond_angstrom": 2.403, "share_of_its_oxygens_on_Si": 0.39, "share_of_its_oxygens_on_Hf": 0.65}, "Zr": {"effective_coordination_number": 4.45, "oxygen_bond_angstrom": 2.049, "share_of_its_oxygens_on_Si": 0.45, "share_of_its_oxygens_on_Hf": 0.45}}, "Si_O_Si_bridges": 41, "oxygens_on_one_Si": 14, "O_O_bonds": 0}, "structure_from_the_learned_potentials": {"cell_angstrom": [10.5, 10.5, 29.0], "elements": "O Si O O O O Si O O O Si O O Si O O Si Si Si O O Si O O O Si Si O Si O O O Si O O Si Si O O Si O Si O Si O O O O Si Si O O Si O O Si O O Si O O O O O O O Si O O O Si O O O Hf O O O O O Hf O O Hf O O Hf O O O Hf O O O Hf O O O Hf O Hf O O O O O O O O O O O Hf O O Hf Hf Hf O O Hf O O Hf Hf Hf Hf Hf Hf Hf O O O Hf Hf Hf O O O O O O Hf O Pr Pr O O O O O Pr O O O Zr O Pr Pr Zr O O O O Pr", "tags": "010010001011001101110100101100110100100110001000000100100001011101101111112212221112112212212112212111222112122222112122222121222111111121111212111111111111111111111", "positions_angstrom": [[7.891, 5.193, 6.238], [9.279, 1.888, 10.274], [6.822, 0.282, 7.968], [1.609, 0.13, 7.919], [1.748, 1.49, 10.224], [0.536, 1.276, 5.797], [8.693, 3.921, 6.902], [8.406, 7.182, 7.94], [4.487, 1.552, 11.912], [0.491, 7.145, 7.832], [8.749, 4.849, 9.937], [7.758, 1.854, 9.792], [2.058, 3.404, 5.288], [9.74, 7.282, 8.878], [9.912, 6.039, 9.99], [6.758, 8.488, 9.796], [4.563, 2.6, 8.177], [2.511, 8.647, 11.124], [1.064, 4.537, 15.398], [1.429, 1.111, 18.019], [5.439, 8.671, 7.671], [9.977, 9.47, 11.141], [3.94, 5.146, 5.15], [1.858, 6.798, 5.559], [2.6, 5.447, 9.913], [4.308, 0.776, 5.848], [6.38, 7.003, 10.47], [2.481, 7.644, 12.43], [6.03, 9.64, 8.822], [7.02, 7.79, 5.765], [3.568, 9.813, 11.524], [6.17, 10.095, 12.405], [7.302, 1.797, 8.234], [9.784, 8.686, 9.697], [4.41, 7.724, 5.404], [0.564, 7.515, 6.236], [2.613, 8.294, 14.008], [9.622, 7.086, 5.608], [4.414, 2.258, 5.1], [4.204, 3.086, 11.251], [9.55, 0.581, 11.194], [1.221, 1.483, 8.721], [6.127, 2.892, 8.275], [3.434, 6.524, 5.886], [0.165, 9.418, 17.355], [3.928, 3.719, 7.222], [5.436, 10.142, 5.491], [4.317, 1.161, 7.44], [8.194, 6.815, 6.359], [3.628, 3.622, 5.633], [8.135, 2.38, 6.95], [2.541, 4.639, 16.082], [0.884, 2.815, 6.218], [3.536, 6.479, 7.495], [10.102, 1.64, 8.916], [1.424, 10.497, 6.297], [8.848, 4.271, 8.463], [2.868, 0.084, 5.56], [5.616, 8.594, 6.055], [9.413, 3.538, 10.825], [0.703, 9.109, 5.978], [3.686, 7.348, 14.72], [5.173, 4.212, 11.728], [5.211, 0.063, 9.847], [10.112, 3.799, 6.129], [4.011, 2.78, 9.67], [3.495, 6.534, 9.138], [1.507, 2.741, 7.734], [5.017, 6.54, 9.713], [9.331, 8.667, 12.322], [5.049, 0.076, 11.451], [2.825, 7.981, 9.716], [3.396, 3.021, 19.203], [5.152, 4.007, 15.014], [10.075, 0.56, 22.371], [8.328, 9.943, 22.084], [9.752, 0.718, 20.086], [6.576, 9.621, 23.896], [8.326, 7.22, 21.892], [8.323, 1.97, 21.885], [9.644, 3.916, 17.556], [3.262, 9.554, 16.965], [5.728, 7.799, 17.782], [4.825, 8.474, 23.473], [8.774, 8.067, 15.977], [6.117, 9.934, 15.45], [1.324, 8.476, 23.477], [1.324, 4.697, 22.087], [6.569, 6.78, 15.078], [4.824, 9.944, 22.081], [8.324, 3.221, 23.471], [8.269, 7.787, 18.966], [8.326, 4.695, 22.084], [2.715, 3.182, 11.972], [8.324, 5.768, 19.721], [3.076, 1.929, 23.84], [3.08, 7.18, 23.849], [8.246, 5.498, 17.674], [6.575, 5.809, 22.375], [2.786, 0.463, 20.17], [7.307, 7.081, 16.85], [3.107, 5.681, 20.254], [4.823, 4.696, 22.085], [6.572, 7.181, 23.844], [6.574, 1.929, 23.838], [4.803, 4.843, 17.793], [8.394, 2.351, 17.439], [4.821, 7.221, 21.889], [1.162, 8.206, 14.744], [4.823, 1.97, 21.884], [10.071, 1.928, 23.843], [1.324, 9.945, 22.084], [3.074, 0.56, 22.369], [1.322, 7.223, 21.894], [8.789, 3.812, 19.515], [7.874, 1.881, 19.602], [8.326, 8.473, 23.475], [1.679, 2.258, 19.613], [3.074, 9.622, 23.897], [1.321, 1.972, 21.887], [4.823, 3.221, 23.47], [10.076, 9.62, 23.9], [10.072, 7.178, 23.853], [0.172, 7.621, 16.321], [10.074, 5.811, 22.378], [1.559, 6.916, 19.81], [1.323, 3.223, 23.473], [6.577, 0.558, 22.369], [3.074, 5.811, 22.377], [7.359, 0.831, 16.392], [10.243, 6.051, 20.247], [6.386, 5.86, 20.249], [6.683, 0.331, 20.31], [4.815, 4.286, 19.727], [4.158, 3.309, 16.446], [2.136, 9.8, 18.692], [6.574, 4.369, 23.898], [0.715, 3.71, 18.663], [1.465, 7.026, 17.78], [5.411, 1.626, 16.637], [3.324, 8.213, 19.338], [10.074, 4.368, 23.9], [4.218, 0.147, 15.672], [3.073, 4.369, 23.9], [1.243, 4.924, 11.616], [5.133, 5.679, 13.55], [10.481, 5.559, 16.166], [1.11, 4.898, 13.83], [1.153, 9.56, 11.274], [6.291, 7.181, 12.063], [7.864, 10.471, 18.079], [3.738, 6.855, 17.071], [0.852, 1.377, 13.345], [3.045, 1.771, 15.559], [8.761, 0.45, 15.105], [2.216, 1.096, 12.149], [0.694, 8.787, 19.753], [5.621, 8.626, 19.925], [7.514, 8.827, 13.75], [9.402, 9.498, 19.003], [6.273, 3.018, 19.641], [7.423, 5.684, 10.263], [3.024, 9.888, 14.039], [0.251, 3.173, 15.852], [0.574, 0.881, 15.604]]}, "structure_after_r2SCAN": {"cell_angstrom": [10.5, 10.5, 29.0], "elements": "O Si O O O O Si O O O Si O O Si O O Si Si Si O O Si O O O Si Si O Si O O O Si O O Si Si O O Si O Si O Si O O O O Si Si O O Si O O Si O O Si O O O O O O O Si O O O Si O O O Hf O O O O O Hf O O Hf O O Hf O O O Hf O O O Hf O O O Hf O Hf O O O O O O O O O O O Hf O O Hf Hf Hf O O Hf O O Hf Hf Hf Hf Hf Hf Hf O O O Hf Hf Hf O O O O O O Hf O Pr Pr O O O O O Pr O O O Zr O Pr Pr Zr O O O O Pr", "tags": "010010001011001101110100101100110100100110001000000100100001011101101111112212221112112212212112212111222112122222112122222121222111111121111212111111111111111111111", "positions_angstrom": [[7.891, 5.193, 6.238], [9.268, 1.874, 10.261], [6.822, 0.282, 7.968], [1.609, 0.13, 7.919], [1.717, 1.521, 10.234], [0.536, 1.276, 5.797], [8.693, 3.921, 6.902], [8.406, 7.182, 7.94], [4.477, 1.505, 11.894], [0.491, 7.145, 7.832], [8.722, 4.856, 9.928], [7.749, 1.87, 9.785], [2.058, 3.404, 5.288], [9.74, 7.282, 8.878], [9.903, 6.028, 9.978], [6.751, 8.484, 9.785], [4.563, 2.6, 8.177], [2.459, 8.643, 11.043], [0.808, 4.454, 15.228], [1.104, 0.993, 17.788], [5.439, 8.671, 7.671], [9.939, 9.462, 11.137], [3.94, 5.146, 5.15], [1.858, 6.798, 5.559], [2.59, 5.439, 9.897], [4.308, 0.776, 5.848], [6.343, 7.001, 10.442], [2.364, 7.592, 12.3], [6.03, 9.64, 8.822], [7.02, 7.79, 5.765], [3.553, 9.76, 11.47], [6.195, 10.068, 12.261], [7.302, 1.797, 8.234], [9.763, 8.681, 9.686], [4.41, 7.724, 5.404], [0.564, 7.515, 6.236], [2.388, 8.225, 13.869], [9.622, 7.086, 5.608], [4.414, 2.258, 5.1], [4.212, 3.036, 11.245], [9.5, 0.556, 11.157], [1.221, 1.483, 8.721], [6.127, 2.892, 8.275], [3.434, 6.524, 5.886], [-0.116, 9.315, 17.113], [3.928, 3.719, 7.222], [5.436, 10.142, 5.491], [4.317, 1.161, 7.44], [8.194, 6.815, 6.359], [3.628, 3.622, 5.633], [8.135, 2.38, 6.95], [2.253, 4.557, 15.974], [0.884, 2.815, 6.218], [3.536, 6.479, 7.495], [10.095, 1.645, 8.898], [1.424, 10.497, 6.297], [8.848, 4.271, 8.463], [2.868, 0.084, 5.56], [5.616, 8.594, 6.055], [9.398, 3.537, 10.808], [0.703, 9.109, 5.978], [3.426, 7.262, 14.613], [5.216, 4.15, 11.671], [5.151, 0.062, 9.784], [10.112, 3.799, 6.129], [3.989, 2.75, 9.66], [3.462, 6.531, 9.129], [1.507, 2.741, 7.734], [4.988, 6.552, 9.683], [9.296, 8.655, 12.313], [5.016, 0.043, 11.39], [2.781, 7.99, 9.63], [3.183, 2.874, 18.64], [4.851, 3.953, 14.879], [9.736, 0.406, 22.1], [7.988, 9.79, 21.813], [9.385, 0.537, 19.83], [6.236, 9.468, 23.624], [7.987, 7.066, 21.621], [7.984, 1.816, 21.613], [9.354, 3.81, 17.327], [2.972, 9.447, 16.796], [5.399, 7.749, 17.517], [4.485, 8.32, 23.202], [8.483, 7.954, 15.833], [5.849, 9.865, 15.198], [0.985, 8.322, 23.205], [0.984, 4.543, 21.815], [6.352, 6.687, 14.873], [4.485, 9.791, 21.81], [7.985, 3.067, 23.199], [7.872, 7.657, 18.758], [7.986, 4.541, 21.813], [2.742, 3.16, 11.991], [7.984, 5.593, 19.49], [2.736, 1.775, 23.569], [2.74, 7.026, 23.578], [7.946, 5.367, 17.454], [6.235, 5.655, 22.104], [2.486, 0.354, 19.908], [6.994, 6.963, 16.678], [2.761, 5.47, 19.969], [4.483, 4.543, 21.814], [6.232, 7.027, 23.572], [6.234, 1.775, 23.567], [4.611, 4.81, 17.583], [8.128, 2.242, 17.152], [4.482, 7.067, 21.618], [0.911, 8.16, 14.538], [4.483, 1.816, 21.613], [9.732, 1.774, 23.572], [0.985, 9.792, 21.812], [2.735, 0.406, 22.098], [0.982, 7.069, 21.623], [8.487, 3.65, 19.258], [7.557, 1.722, 19.333], [7.987, 8.319, 23.204], [1.478, 2.17, 19.294], [2.734, 9.468, 23.625], [0.982, 1.819, 21.615], [4.484, 3.067, 23.199], [9.737, 9.466, 23.628], [9.733, 7.024, 23.581], [-0.11, 7.525, 16.073], [9.735, 5.657, 22.107], [1.21, 6.745, 19.558], [0.984, 3.07, 23.201], [6.237, 0.404, 22.097], [2.734, 5.658, 22.106], [7.104, 0.74, 16.125], [9.899, 5.905, 19.976], [6.036, 5.728, 19.984], [6.353, 0.162, 20.032], [4.517, 4.159, 19.466], [3.864, 3.209, 16.305], [1.802, 9.644, 18.481], [6.234, 4.216, 23.627], [0.439, 3.617, 18.449], [1.141, 6.948, 17.539], [5.154, 1.535, 16.466], [2.98, 8.054, 19.137], [9.734, 4.215, 23.629], [3.976, 0.062, 15.558], [2.733, 4.216, 23.629], [1.143, 4.725, 11.475], [4.901, 5.645, 13.429], [10.186, 5.46, 15.96], [0.922, 4.867, 13.684], [1.119, 9.578, 11.225], [6.216, 7.151, 12.028], [7.571, 10.369, 17.81], [3.418, 6.731, 16.918], [0.722, 1.373, 13.21], [2.792, 1.668, 15.356], [8.53, 0.293, 14.883], [2.187, 1.055, 12.172], [0.336, 8.617, 19.503], [5.313, 8.455, 19.696], [7.369, 8.705, 13.641], [9.058, 9.342, 18.75], [5.974, 2.892, 19.45], [7.404, 5.7, 10.229], [2.802, 9.821, 13.896], [-0.002, 3.075, 15.644], [0.303, 0.782, 15.446]]}, "notes_on_the_results": {"known_limit": "Where our DFT code holds a lanthanide's 4f shell in the core, it uses pslibrary's PAW files with an added f projector. That projector was set by agreement with VASP, so a repeat in VASP isn't wholly independent. "}, "run_times": ["melt and quench of 2 cells with the learned potential PET-MAD, 64 runs (165 atoms): 2,134 to 5,197 s each on 4 vCPUs (AMD EPYC, Intel Xeon).", "r²SCAN relaxation in our DFT code, 128 runs (165 atoms): 143 to 984 s each on 16 vCPUs (AMD EPYC, Intel Xeon).", "HSE06 single point in our DFT code, 4 runs (165 atoms): 661 to 1,002 s each on 16 vCPUs (AMD EPYC, Intel Xeon)."]}